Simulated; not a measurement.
{"film": "Rh", "face": "Rh(111)", "precursor": "RhCp(CO)2", "co_reactants": ["(CH3)3CNH2"], "abbreviations": {"CpH": "cyclopentadiene, C5H6", "Cp": "cyclopentadienyl, C5H5"}, "about": "A calculated cycle of thermal atomic layer deposition (ALD), in growth on one face of the film itself, so it says nothing of nucleation on another material. Its values are calculated, and use a measurement only where they say so. The precursor and the process may never have been tried, and volatility wasn't calculated. * marks an adsorbed species, (g) a gas and (s) a solid. Formulas show which atoms are joined, and no multiple bonds.", "caveat": "In rev-vdW-DF2's tests of this slab with Cl, CO and an adatom, a finer k-mesh than the energies' moved an energy of adsorption by up to 0.01 eV (0.6%), a wider cell (where the site was the same) by 0.04 eV (2.1%), and more held layers by 0.06 eV (3.0%), where the percentages are of those energies' mean size. The clean slab has no moment in rev-vdW-DF2, but r²SCAN+rVV10 has a magnetic state that is 3 meV an atom lower, which isn't used.", "series": ["Thermal ALD on Rh(111) with (CH3)3CNH2, in which the metal's precursor changes", "Thermal ALD on Rh(111) from RhCp(CO)2, in which the co-reactant changes", "Thermal ALD from RhCp(CO)2 and (CH3)3CNH2, in which the film or its face changes"], "conditions": "RhCp(CO)2 at 10 Pa for 2 s, then (CH3)3CNH2 at 100 Pa for 10 s, each followed by 5 s in vacuum.", "method": {"slab": "The slab was cut from the crystal at rev-vdW-DF2's lattice (a = 3.811 Å), and is 6.6 Å thick, with its lowest 50% of atoms held.", "dft": "Plane-wave PAW DFT in our DFT code. Each adsorbed fragment and each step was calculated alone on a slab about 11 to 14 Å wide. Learned potentials proposed poses and paths, and rev-vdW-DF2 gave the structures and the adsorbates' harmonic vibrations. r²SCAN+rVV10, optB88-vdW and RPBE are single points on those. optB88-vdW is close kin to rev-vdW-DF2, so their agreement shows little. RPBE has no dispersion, and can leave a molecule unbound on those structures, which acts as a false barrier to its landing, so its kinetics means little for bulky precursors.", "network": "The steps were listed by rule: the loss of each ligand, the scissions of small fragments, chosen transfers of H and of ligands, and the ways to volatile products. A step outside that list may be faster. A metal complex or silane that any of our cycles doses is taken only in the pose in which it lands, even where a step makes it on the face. Some have a form that is lower by 0.2 to about 2 eV, so such a step can be far too slow. A larger ligand breaks down only by the one or two routes that a rough search with the learned potential PET-MAD found easiest, and takes H in one order. That choice matters: for one Ru precursor, adding other cycles' carbon fragments cut the growth 7 to 600 times, and the precursor's own deposition thousands of times.", "rates": "Harmonic transition-state theory, on the adsorbates' own modes less a saddle's lowest, with those under 50 cm⁻¹ raised to that, and ideal gases with their full entropy. There's no tunnelling, and equivalent paths count once. Diffusion and a molecule's landing in its adsorbed state are assumed to have no barrier. An atom joins or leaves a solid, with no barrier, as a bare adatom. On a flat face a lone one usually lies well above the solid, so the last ligand may leave more easily at a real step or island. A metal atom can also do so with one of the face's O, as at a kink, and in a further run with one halogen. Either can give etching, which may or may not be real. Where DFT's layers of a compound film's own elements, or of Al or Zn, gather into islands, atoms also pass straight between those and the solids, which can speed etching as well as growth, though a step's values are a lone adatom's. Other atoms first have to leave theirs.", "simulation": "Our own mean-field rate equations, with 15 sites a nm² and nothing fitted to measurements, ran from the clean face for up to 100 cycles. Residues can go on building up for thousands, so even a growth that isn't marked as still changing may later fall, or stop. By-products never return, one with a metal, Si or B but no C or H leaves no faster than its vapour pressure in that functional allows (where it isn't also a reactant, and the calculated solids and 100 Pa of O2 can make it up; RPBE's is often many powers of ten above the others', and can give false etching), and the face keeps its structure. In a cycle, residues stay on top and block the face, and a solid that their chemical potentials favour is only noted. The precursor was also run by itself, on the steps that all its cycles on this face share, and once more with its metal's carbides, nitrides, oxides and phosphides free to grow and one atomic layer of the film within reach. Any carbon of its own can also become graphite, with no barrier, in a third such run, and in no other. In those three its own O, and its N except on a nitride, are crowded as its other fragments are. No other solid has a surface of its own, so the model can miss the growth of an oxide that ends a real window. The cycles ended sooner only where they repeated exactly, or were very slow to integrate. Any others are marked as still changing if their deposit varied by over 5% plus 0.005 atoms a nm² in the last 30, unless they swing. A swing's mean can depend on the time steps. Bare foreign adatoms that are under 1e-20 a site name no solid, unless the face also holds islands of them, or bare carbon chains.", "crowding": "A fragment's binding weakens as in DFT's layers of it, or of one with the same two or more atoms other than H, and steeply beyond the densest, which a small cell can make too sharp for a large ligand. Any other, and NH3, is raised by the layer's spreading pressure times its van der Waals footprint, and if it's volatile by at most its binding. Any attraction in DFT's layers is left out, unless single atoms gather into islands. A gas with a calculated vapour pressure counts as volatile above 1e-4 Pa, a sharp switch that can itself start or stop the growth. Only this cycle's own layers lend their curves, so another cycle on this face may crowd the same fragment differently. A molecule that may lie on top of the layer takes almost no room, so one that evaporates slowly can pile up past a layer. A metal complex's saddle is raised as its reactants are, and any other by the mean of its two sides. There are no hydrogen bonds between unlike species, so NH3 and H2O are hindered too much. In 5678 of our rev-vdW-DF2 calculations of a fragment or a saddle in a layer of another, made after this rule was chosen, the mean rise was 0.52 eV, and 0.80 eV by this rule, whose mean error was 0.50 eV (77% of the rises' mean size). 40% of those layers were of O, CO, Cl or F, and 75% on pure metals. A full layer can jam, since a step's products need their whole size in it, which can give a false lack of growth. Growth can be very sensitive to those sizes: making one residue 7% smaller cut one cycle's a hundredfold, and giving fragments that differ only in H their own sizes, in place of one, moved some onsets by over 200 K, in several functionals alike. The model also assumes that H crowds only H, that bare metal atoms crowd only each other, that a co-reactant's own O, N, halogen, Si, B, Al or Zn species crowd only each other (but for O beside a halide or oxide precursor), and that all the rest crowd each other. In DFT's layers those groups do crowd each other. The assumption stands in for a real layer's defects and for reactions on top of it, so the groups' amounts can add up to more than a real face holds. One further run has a single group. Where a layer was calculated in two cells, and its lone fragment binds more strongly in the wider one than in the narrower, that gain counts as part of the crowding here, also for the fragments that take its curve, and so isn't in the printed steps."}, "checks_against_measurements": ["This model missed our pass mark against published processes (70% of each outcome right, and temperatures within 50 K, better than guessing their median and 75% in order). So did an earlier version, whose cases guided its changes. It ran at its own doses, on flat faces, and is fitted to no case, but wasn't built blind to any. Growth counted, self-limited or not, at any temperature that the paper tried, unless one foreign solid stayed favoured. The figures are rev-vdW-DF2's. Its new cases are too few for a pass. Of 6 processes that grew the metal, it grew it in 3, but all of those are just old cases with one more dose. In 6 that grew an oxide or a nitride, it grew no metal, but nothing else either. For 7 precursors, its temperatures of decomposition were a mean 219 K from the published ones (42% of the absolute temperature; +162 K with its sign), or 120 K (23%; +40 K) if their carbon can become graphite, against 85 K for guessing their median. Many of the published ones are only upper bounds, and one is disputed. On the old cases, which are no test of the changes, it grew the metal in 19 of the 24 that did (RPBE in 4, and rev-vdW-DF2 in 2 if every adsorbate crowds every other), and wrongly in 3 of the 11 that didn't. It was off by 78 K (16%; +58 K) in 18 lowest reported temperatures of growth, against 47 K for guessing, and by 267 K (50%; +255 K) in 8 of decomposition, or 126 K (24%; +37 K) with graphite, against 86 K. Temperatures outside 50 to 650 °C count as those ends, and without graphite 9 of the 15 precursors didn't decompose below 650 °C. Most of the processes that grew the metal burn the ligands of Ru, Rh or Ir, and none confirms the model's growth from a chloride, or of a silicide or an aluminide.", "Against the tabulated enthalpies of 26 whole reactions of 12 precursors (halides, carbonyls and RuO₄), for each molecule of precursor, the mean absolute error was 1.57 eV (47% of the mean size) in rev-vdW-DF2, 1.59 (47%) in r²SCAN+rVV10, 1.94 (57%) in optB88-vdW and 1.76 (52%) in RPBE. Every one was too far uphill in every method, so the methods' spread doesn't show this error. VASP repeated three of them in all but RPBE, and was a further 0.05 to 0.36 eV uphill (2% to 13% of the error). In rev-vdW-DF2, 93 differences between them of over 0.3 eV (5.1 on average) were 15% off, and 95% had the right sign. So rev-vdW-DF2 missed our pass mark (0.5 eV and 15%). For 3 that burn two precursors' ligands, the mean absolute error was 5.53 eV (8.9% of the mean size) in rev-vdW-DF2, 4.46 (7.1%) in r²SCAN+rVV10, 5.67 (9.1%) in optB88-vdW and 4.88 (7.8%) in RPBE. So rev-vdW-DF2 missed our pass mark (the same).", "Against 15 barriers of small molecules on Ru, Rh, Ir and NiAl, derived from measurements (three are those of functionals that match molecular beams, one of them RPBE), the mean absolute error was 0.41 eV (46% of the mean size) in rev-vdW-DF2, 0.50 (55%) in r²SCAN+rVV10, 0.35 (39%) in optB88-vdW and 0.16 (18%) in RPBE. On average rev-vdW-DF2 put the 7 from the gas 0.56 eV (77%) too low, the 5 splittings on the surface 0.29 eV (31%) too low and the 3 recombinations 0.28 eV (22%) too high. In rev-vdW-DF2, 29 differences between them of over 0.2 eV (0.87 on average) were 58% off, and 86% had the right sign. So rev-vdW-DF2 missed our pass mark (0.2 eV and 25%, with differences under 50% off and 85% right in sign). RPBE met it. Trends between faces are barely tested. No measured case had a halogen, a precursor or a large ligand, or was on Mo or a silicide.", "Against 9 binding energies of H, O and small molecules on Ru, Rh and Ir, derived from measurements, the mean absolute error was 0.33 eV (29% of the mean size) in rev-vdW-DF2, 0.49 (43%) in r²SCAN+rVV10, 0.33 (29%) in optB88-vdW and 0.29 (25%) in RPBE. In rev-vdW-DF2, all of them were too strong. RPBE's error is mostly that of NH₃ and two alkanes, which it binds too weakly or not at all. In rev-vdW-DF2, 7 differences between them of over 0.2 eV (0.61 on average) were 25% off, and 100% had the right sign. So rev-vdW-DF2 missed our pass mark (0.2 eV and 25%, with differences under 50% off and 85% right in sign). Trends between faces are barely tested. No measured case had a halogen, a precursor or a large ligand, or was on Mo or a compound."], "this_network": {"fragments": 113, "steps": {"with a saddle": 170, "with an estimated top": 2}, "layers": 18}, "how_steps_are_given": "Each functional's list is the reaction energy and the barrier (electronic, in eV), and log10 of the rate constant per second at 200, 300 and 400 °C. All are for the bare face, and count from reactants that lie apart, so crowding changes them. A rate is the constant times each reactant's coverage, and a landing's is for one site at its dose's pressure. The bonds and the prefactor are rev-vdW-DF2's, and the prefactor goes with the electronic barrier at 300 °C. The lists of fastest steps rank only scissions, chosen transfers and desorption, and not additions or most other reverse steps, which may be faster.", "cycle": {"simulation": "rev-vdW-DF2's at 650 °C", "outcome": "self-limited growth, with solid C favoured", "its last cycle's balance for each Rh atom, to two figures, without traces but with side reactions, which an endless supply of gas can make huge": "RhCp(CO)2(g) + 2.2 (CH3)3CNH2(g) → Rh(s) + 5.8 C2H2(g) + 2.2 HCN(g) + 2 CO(g) + 7.6 H2(g)", "route": "One closed route along that cycle's net flows, for one unit of Rh. Others run beside it, so its net reaction needn't be the balance. On balance this route takes up no (CH3)3CNH2.", "net": {"reaction": "RhCp(CO)2(g) → Rh(s) + 5/2 C2H2(g) + 2 CO(g)", "electronic energy, and free energy at 200, 300 and 400 °C with each gas at 1 bar, in eV": {"rev-vdW-DF2": [6.61, 3.69, 3.15, 2.61], "r²SCAN+rVV10": [6.97, 4.06, 3.51, 2.97], "optB88-vdW": [6.37, 3.45, 2.91, 2.36], "RPBE": [6.19, 3.27, 2.73, 2.19]}, "agreement": "The functionals agree on the sign at 300 °C, where they differ by up to 0.78 eV, or 25% of its mean size.", "by_other_methods": {"about": "Enthalpy at 298 K, partly from measurement. The gases and the solid's free atoms are in each method, in Gaussians, with rev-vdW-DF2's vibrations. The atoms condense by their elements' measured enthalpies of sublimation (CRC Handbook, 2000), and a compound forms from its elements in rev-vdW-DF2. It has no spin–orbit coupling, whose lowering of a heavy atom would put deposition further downhill. No rate or simulation uses it. Against the tabulated enthalpies of 12 reductions of gaseous halides and oxides by H₂, the mean absolute error was 0.46 eV (20% of the mean size) in ωB97M-V, 0.55 (23%) in ωB97M(2) and 0.35 (15%) in CCSD(T). So ωB97M-V missed our pass mark (0.5 eV and 15%). On the 26 reactions by which the slabs' methods were checked, the mean absolute error was 0.72 eV (21% of the mean size) in ωB97M-V, 0.85 (25%) in ωB97M(2) and 0.32 (9.4%) in CCSD(T). On the 3 that burn ligands, the mean absolute error was 1.68 eV (2.7% of the mean size) in ωB97M-V, 1.68 (2.7%) in ωB97M(2) and 0.32 (2.1%) in CCSD(T) (on the 1 that gave a value). No scored case had Rh or Ir.", "enthalpy_at_25_°C_eV": {"CCSD(T)": 5.28, "ωB97M-V": 5.01, "ωB97M(2)": 5.7}}}, "doses": [{"dose": "RhCp(CO)2", "sum": "RhCp(CO)2(g) → Rh(s) + 5/2 C2H2(g) + 2 CO(g)", "steps": [{"step": "RhCp(CO)2(g) → RhCp(CO)2*", "rev-vdW-DF2": [-3.17, 0.0, 3.7, 3.7, 3.7], "r²SCAN+rVV10": [-3.64, 0.0, 3.7, 3.7, 3.7], "optB88-vdW": [-3.18, 0.0, 3.7, 3.7, 3.7], "RPBE": [-1.42, 0.0, 3.7, 3.7, 3.7]}, {"step": "RhCp(CO)2* → Rh(cyclo[CCHCHCHCH])(CO)2* + H*", "rev-vdW-DF2": [-0.88, 0.53, 8.7, 9.4, 9.8], "r²SCAN+rVV10": [-1.12, 0.44, 9.7, 10.2, 10.5], "optB88-vdW": [-0.66, 0.75, 6.4, 7.4, 8.2], "RPBE": [-0.12, 1.17, 2.0, 3.8, 5.1], "bonds_at_the_saddle": "C–H 1.58 Å", "log10_prefactor": 14.0}, {"step": "Rh(cyclo[CCHCHCHCH])(CO)2* → Rh(CO)2* + cyclo[CCHCHCHCH]*", "rev-vdW-DF2": [0.72, 0.72, 5.3, 6.6, 7.5], "r²SCAN+rVV10": [0.74, 0.78, 4.6, 6.0, 7.0], "optB88-vdW": [0.72, 0.72, 5.2, 6.5, 7.4], "RPBE": [0.62, 0.72, 5.3, 6.5, 7.4], "bonds_at_the_saddle": "Rh–C 2.94 Å", "log10_prefactor": 12.9}, {"step": "cyclo[CCHCHCHCH]* → CHCHCHCHC*", "rev-vdW-DF2": [-0.57, 0.85, 4.3, 5.8, 6.9], "r²SCAN+rVV10": [-0.67, 0.87, 4.1, 5.6, 6.7], "optB88-vdW": [-0.51, 0.9, 3.8, 5.4, 6.5], "RPBE": [-0.5, 0.89, 3.9, 5.4, 6.6], "bonds_at_the_saddle": "C–C 1.98 Å", "log10_prefactor": 13.3}, {"step": "CHCHCHCHC* → CCHCHCHC* + H*", "rev-vdW-DF2": [-0.23, 0.39, 10.6, 11.1, 11.6], "r²SCAN+rVV10": [-0.3, 0.35, 11.0, 11.5, 11.9], "optB88-vdW": [-0.21, 0.42, 10.2, 10.8, 11.3], "RPBE": [-0.27, 0.37, 10.8, 11.3, 11.7], "bonds_at_the_saddle": "C–H 1.50 Å", "log10_prefactor": 14.5}, {"step": "CCHCHCHC* → CHCHCHC* + C*", "rev-vdW-DF2": [0.58, 1.68, -4.7, -1.6, 0.5], "r²SCAN+rVV10": [0.44, 1.68, -4.7, -1.7, 0.5], "optB88-vdW": [0.71, 1.69, -4.8, -1.8, 0.4], "RPBE": [0.76, 1.72, -5.2, -2.0, 0.2], "bonds_at_the_saddle": "C–C 2.31 Å", "log10_prefactor": 13.1}, {"step": "Rh(CO)2* → Rh(CO)* + CO*", "rev-vdW-DF2": [0.16, 0.29, 10.0, 10.6, 11.0], "r²SCAN+rVV10": [0.25, 0.35, 9.4, 10.1, 10.5], "optB88-vdW": [0.13, 0.24, 10.6, 11.0, 11.4], "RPBE": [0.0, 0.12, 11.8, 12.0, 12.2], "bonds_at_the_saddle": "Rh–O 3.14 Å", "log10_prefactor": 13.1}, {"step": "CHCHCHC* → CCHCHC* + H*", "rev-vdW-DF2": [-0.25, 0.33, 10.8, 11.2, 11.5], "r²SCAN+rVV10": [-0.31, 0.3, 11.0, 11.4, 11.7], "optB88-vdW": [-0.21, 0.38, 10.2, 10.7, 11.1], "RPBE": [-0.23, 0.36, 10.4, 10.9, 11.3], "bonds_at_the_saddle": "C–H 1.57 Å", "log10_prefactor": 14.1}, {"step": "CCHCHC* → CHCHC* + C*", "rev-vdW-DF2": [0.54, 1.53, -2.7, 0.0, 2.0], "r²SCAN+rVV10": [0.39, 1.54, -2.8, 0.0, 1.9], "optB88-vdW": [0.56, 1.56, -3.1, -0.3, 1.7], "RPBE": [0.59, 1.58, -3.3, -0.4, 1.6], "bonds_at_the_saddle": "C–C 2.08 Å", "log10_prefactor": 13.5}, {"step": "CHCHC* → CHC* + CH*", "rev-vdW-DF2": [-0.07, 1.14, 2.0, 4.1, 5.5], "r²SCAN+rVV10": [-0.16, 1.19, 1.5, 3.6, 5.1], "optB88-vdW": [0.0, 1.17, 1.7, 3.8, 5.2], "RPBE": [-0.01, 1.18, 1.6, 3.7, 5.2], "bonds_at_the_saddle": "C–C 2.00 Å", "log10_prefactor": 14.1}, {"step": "Rh(CO)* → Rh* + CO*", "rev-vdW-DF2": [0.14, 0.35, 9.2, 9.9, 10.3], "r²SCAN+rVV10": [0.17, 0.31, 9.6, 10.2, 10.6], "optB88-vdW": [0.18, 0.34, 9.3, 9.9, 10.4], "RPBE": [0.25, 0.42, 8.5, 9.3, 9.8], "bonds_at_the_saddle": "Rh–C 2.54 Å", "log10_prefactor": 12.9}, {"step": "CO* → CO(g)", "times": "2", "rev-vdW-DF2": [2.1, 2.1, -5.7, -1.9, 0.7], "r²SCAN+rVV10": [2.3, 2.3, -7.8, -3.7, -0.8], "optB88-vdW": [2.0, 2.0, -4.6, -1.0, 1.5], "RPBE": [1.58, 1.58, -0.2, 2.7, 4.6], "log10_prefactor": 16.6}, {"step": "CH* → C* + H*", "rev-vdW-DF2": [0.28, 1.03, 3.5, 5.2, 6.4], "r²SCAN+rVV10": [0.17, 0.98, 3.9, 5.6, 6.8], "optB88-vdW": [0.35, 1.09, 2.8, 4.6, 5.9], "RPBE": [0.37, 1.1, 2.7, 4.5, 5.9], "bonds_at_the_saddle": "C–H 1.61 Å", "log10_prefactor": 14.2}, {"step": "2 C* → C2*", "times": "3/2", "rev-vdW-DF2": [0.73, 1.74, -5.2, -2.0, 0.2], "r²SCAN+rVV10": [0.9, 1.87, -6.6, -3.1, -0.7], "optB88-vdW": [0.69, 1.71, -4.9, -1.7, 0.5], "RPBE": [0.64, 1.68, -4.6, -1.5, 0.7], "bonds_at_the_saddle": "C–C 2.29 Å", "log10_prefactor": 13.3}, {"step": "C2* + H* → CHC*", "times": "3/2", "rev-vdW-DF2": [-0.56, 0.76, 5.5, 6.9, 7.9], "r²SCAN+rVV10": [-0.49, 0.82, 4.8, 6.4, 7.4], "optB88-vdW": [-0.6, 0.76, 5.5, 6.9, 7.9], "RPBE": [-0.59, 0.76, 5.5, 6.9, 7.9], "bonds_at_the_saddle": "C–H 1.63 Å", "log10_prefactor": 13.6}, {"step": "CHC* + H* → C2H2*", "times": "5/2", "rev-vdW-DF2": [-0.27, 0.7, 6.0, 7.3, 8.3], "r²SCAN+rVV10": [-0.17, 0.75, 5.4, 6.8, 7.8], "optB88-vdW": [-0.4, 0.7, 6.0, 7.3, 8.3], "RPBE": [-0.39, 0.7, 6.0, 7.3, 8.2], "bonds_at_the_saddle": "C–H 1.61 Å", "log10_prefactor": 13.5}, {"step": "C2H2* → C2H2(g)", "times": "5/2", "rev-vdW-DF2": [2.86, 2.86, -13.0, -7.8, -4.2], "r²SCAN+rVV10": [3.15, 3.15, -16.1, -10.4, -6.4], "optB88-vdW": [2.71, 2.71, -11.5, -6.6, -3.1], "RPBE": [2.1, 2.1, -5.0, -1.2, 1.5], "log10_prefactor": 17.3}, {"step": "Rh* → Rh(s)", "reaction_energy_eV": {"rev-vdW-DF2": -1.55, "r²SCAN+rVV10": -1.62, "optB88-vdW": -1.47, "RPBE": -1.36}}]}]}, "competing_reactions": {"fastest_steps_of_each_reactant_and_ligand": {"RhCp(CO)2*": [{"step": "RhCp(CO)2* → RhCp(CO)* + CO*", "rev-vdW-DF2": [-0.6, 0.05, 12.2, 12.3, 12.4], "r²SCAN+rVV10": [-0.75, 0.04, 12.3, 12.4, 12.5], "optB88-vdW": [-0.46, 0.05, 12.2, 12.3, 12.4], "RPBE": [-0.03, 0.03, 12.4, 12.5, 12.5], "bonds_at_the_saddle": "Rh–C 2.53 Å", "log10_prefactor": 12.8}, {"step": "RhCp(CO)2* → Rh(cyclo[CCHCHCHCH])(CO)2* + H*", "values": "as above"}, {"step": "RhCp(CO)2* → Rh(CO)2* + (Cp)*", "note": "Its top is the highest of several saddles.", "rev-vdW-DF2": [-0.84, 0.44, 8.4, 9.1, 9.6], "r²SCAN+rVV10": [-1.05, 0.42, 8.6, 9.3, 9.8], "optB88-vdW": [-0.68, 0.44, 8.4, 9.2, 9.7], "RPBE": [-0.24, 0.63, 6.4, 7.5, 8.2], "bonds_at_the_saddle": "Rh–C 2.20 Å", "log10_prefactor": 13.0}, {"step": "RhCp(CO)2* → RhCp(CO)2(g)", "rev-vdW-DF2": [3.17, 3.17, -15.2, -9.4, -5.4], "r²SCAN+rVV10": [3.64, 3.64, -20.1, -13.5, -8.9], "optB88-vdW": [3.18, 3.18, -15.2, -9.4, -5.4], "RPBE": [1.42, 1.42, 3.6, 6.1, 7.8], "log10_prefactor": 18.5}], "(CH3)3CNH2*": [{"step": "(CH3)3CNH2* → CH3C(CH2)(CH3)NH2* + H*", "rev-vdW-DF2": [-0.02, 0.64, 6.9, 7.9, 8.6], "r²SCAN+rVV10": [-0.12, 0.6, 7.3, 8.2, 8.9], "optB88-vdW": [0.07, 0.75, 5.7, 6.9, 7.7], "RPBE": [0.28, 0.92, 4.0, 5.5, 6.5], "bonds_at_the_saddle": "C–H 1.52 Å", "log10_prefactor": 13.5}, {"step": "(CH3)3CNH2* → (CH3)3CNH2(g)", "rev-vdW-DF2": [1.44, 1.44, 2.5, 5.0, 6.7], "r²SCAN+rVV10": [1.67, 1.67, 0.0, 3.0, 5.0], "optB88-vdW": [1.51, 1.51, 1.7, 4.4, 6.2], "RPBE": [0.32, 0.32, 13.0, 13.1, 13.1], "log10_prefactor": 17.6}], "(Cp)*": [{"step": "(Cp)* → cyclo[CCHCHCHCH]* + H*", "rev-vdW-DF2": [0.69, 1.13, 2.8, 4.7, 6.0], "r²SCAN+rVV10": [0.66, 1.16, 2.6, 4.5, 5.9], "optB88-vdW": [0.74, 1.19, 2.3, 4.2, 5.6], "RPBE": [0.74, 1.19, 2.3, 4.2, 5.6], "bonds_at_the_saddle": "C–H 1.71 Å", "log10_prefactor": 14.7}, {"step": "(Cp)* → CHCHCHCHCH*", "rev-vdW-DF2": [0.36, 1.14, 1.6, 3.6, 5.0], "r²SCAN+rVV10": [0.31, 1.17, 1.3, 3.3, 4.8], "optB88-vdW": [0.44, 1.2, 0.9, 3.0, 4.5], "RPBE": [0.47, 1.23, 0.6, 2.8, 4.3], "bonds_at_the_saddle": "C–C 1.99 Å", "log10_prefactor": 13.6}], "CO*": [{"step": "CO* → CO(g)", "values": "as above"}, {"step": "CO* → C* + O*", "rev-vdW-DF2": [0.96, 2.8, -16.9, -11.8, -8.2], "r²SCAN+rVV10": [0.79, 2.83, -17.2, -12.1, -8.4], "optB88-vdW": [1.0, 2.84, -17.4, -12.2, -8.5], "RPBE": [1.24, 3.04, -19.5, -13.9, -10.0], "bonds_at_the_saddle": "C–O 1.86 Å", "log10_prefactor": 12.8}]}, "the_precursor_alone": {"about": "One dose and purge of the precursor on the clean face at 400 °C, in rev-vdW-DF2's simulation.", "gases_given_off_less_taken_up_per_nm2": {"CO(g)": 8.8, "RhCp(CO)2(g)": -4.4, "H2(g)": 3.8, "CpH(g)": 0.42, "C2H2(g)": 0.018}, "left_on_each_nm2": {"CCHCHCHC*": 3.7, "CCHCHC*": 0.29}, "one_of_its_routes": "RhCp(CO)2(g) → Rh(s) + CCHCHCHC* + 2 CO(g) + H2(g)", "steps": [{"step": "RhCp(CO)2(g) → RhCp(CO)2*", "values": "as above"}, {"step": "RhCp(CO)2* → RhCp(CO)* + CO*", "values": "as above"}, {"step": "RhCp(CO)* → Rh(Cp)* + CO*", "rev-vdW-DF2": [0.0, 0.23, 10.4, 11.0, 11.4], "r²SCAN+rVV10": [0.11, 0.31, 9.5, 10.3, 10.8], "optB88-vdW": [-0.04, 0.14, 11.4, 11.8, 12.1], "RPBE": [-0.66, 0.0, 13.0, 13.1, 13.1], "bonds_at_the_saddle": "Rh–C 2.68 Å", "log10_prefactor": 13.0}, {"step": "Rh(Cp)* → Rh* + (Cp)*", "note": "Its top is the highest of several saddles.", "rev-vdW-DF2": [0.07, 0.71, 4.7, 5.9, 6.7], "r²SCAN+rVV10": [0.01, 0.66, 5.2, 6.3, 7.1], "optB88-vdW": [0.13, 0.76, 4.1, 5.4, 6.3], "RPBE": [0.69, 1.3, -1.6, 0.7, 2.3], "bonds_at_the_saddle": "Rh–C 2.08 Å", "log10_prefactor": 12.1}, {"step": "(Cp)* → cyclo[CCHCHCHCH]* + H*", "values": "as above"}, {"step": "cyclo[CCHCHCHCH]* → CHCHCHCHC*", "values": "as above"}, {"step": "CHCHCHCHC* → CCHCHCHC* + H*", "values": "as above"}, {"step": "CO* → CO(g)", "times": "2", "values": "as above"}, {"step": "2 H* → H2*, with no saddle by assumption", "note": "Many starts of H2* fell apart as they relaxed on the learned potential PET-MAD, so the simulation lets it split and rejoin with no saddle, beside any path that has one. DFT didn't test that.", "reaction_energy_eV": {"rev-vdW-DF2": 0.57, "r²SCAN+rVV10": 0.62, "optB88-vdW": 0.53, "RPBE": 0.53}}, {"step": "H2* → H2(g)", "rev-vdW-DF2": [0.47, 0.47, 9.4, 10.2, 10.7], "r²SCAN+rVV10": [0.65, 0.65, 7.4, 8.6, 9.3], "optB88-vdW": [0.39, 0.39, 10.3, 10.9, 11.3], "RPBE": [0.22, 0.22, 12.0, 12.3, 12.6], "log10_prefactor": 14.3}, {"step": "Rh* → Rh(s)", "values": "as above"}]}, "by_thermodynamics": {"about": "Each reactant's most favourable overall reaction by itself or with the film, whatever its rate, among the calculated solids and this network's gases, by rev-vdW-DF2's free energy at 300 °C.", "RhCp(CO)2": {"reaction": "RhCp(CO)2(g) → Rh(s) + 19/4 C(s) + CO2(g) + 5/4 CH4(g)", "electronic energy, and free energy at 200, 300 and 400 °C with each gas at 1 bar, in eV": {"rev-vdW-DF2": [-3.49, -3.92, -4.01, -4.08], "r²SCAN+rVV10": [-3.61, -4.04, -4.12, -4.2], "optB88-vdW": [-3.52, -3.95, -4.04, -4.11], "RPBE": [-2.49, -2.91, -3.0, -3.07]}, "agreement": "The functionals agree on the sign at 300 °C, where they differ by up to 1.12 eV, or 30% of its mean size."}, "(CH3)3CNH2": {"reaction": "(CH3)3CNH2(g) → 5/4 C(s) + 1/2 N2(g) + 11/4 CH4(g)", "electronic energy, and free energy at 200, 300 and 400 °C with each gas at 1 bar, in eV": {"rev-vdW-DF2": [-0.53, -2.19, -2.48, -2.77], "r²SCAN+rVV10": [-0.49, -2.15, -2.44, -2.73], "optB88-vdW": [-0.62, -2.29, -2.58, -2.87], "RPBE": [-0.92, -2.58, -2.88, -3.17]}, "agreement": "The functionals agree on the sign at 300 °C, where they differ by up to 0.44 eV, or 17% of its mean size."}}, "decomposition_in_the_gas": {"method": "Single points in Gaussian bases in our DFT code, on PBE0-D3(BJ) structures, for the single steps that a search with the learned potential OrbMol-v2 found likeliest. Saddles have transition-state theory's rates, and bonds that break without one a ceiling, from rejoining at every collision. The rates are for 10 Pa of the vapour in 100 Pa of N2, and are forward ones alone, so less is lost where the products rejoin. Surfaces, chains and routes of several steps aren't counted, and can be far faster. Against 5 measured rates of silanes' and aluminium alkyls' eliminations at high pressure, the rates were off by a mean factor of 18.1 in ωB97M-V, 19.8 in PBE0-D3(BJ) and 86.0 in r²SCAN-D4. As free-energy barriers, in ωB97M-V, 8 differences between them of over 0.2 eV (0.68 on average) were 29% off, and 100% had the right sign. So ωB97M-V missed our pass mark (tenfold, with differences under 50% off and 85% right in sign). No transition metal's rate was checked, nor the slowing at low pressure. These rates aren't in the simulation.", "RhCp(CO)2": {"fastest_at_400_°C": "RhCp(CO)2 → RhCp(CO) + CO", "log10 of a ceiling on the calculated channels' forward rate per second at 200, 300 and 400 °C": {"ωB97M-V": [-5.1, -1.1, 1.8], "PBE0-D3(BJ)": [-8.3, -3.7, -0.5], "r²SCAN-D4": [-9.8, -5.0, -1.6], "ωB97M(2)": [-7.9, -3.4, -0.2], "CCSD(T)": [-7.0, -2.6, 0.5]}}, "(CH3)3CNH2": {"fastest_at_400_°C": "(CH3)3CNH2 → CH3C(CH3)NH2 + CH3", "log10 of a ceiling on the calculated channels' forward rate per second at 200, 300 and 400 °C": {"ωB97M-V": [-17.9, -11.6, -7.0], "PBE0-D3(BJ)": [-16.1, -9.9, -5.6], "r²SCAN-D4": [-13.8, -7.9, -3.9], "ωB97M(2)": [-18.6, -12.3, -7.6], "CCSD(T)": [-18.3, -11.8, -7.1]}}}}, "simulated_growth": {"about": "Simulated every 25 °C. Growth is the metal's atoms a nm² in the last cycle, and counts from 0.15. It's unlimited, as in chemical vapour deposition, if it's over 30 or if a dose of the precursor by itself still deposits over a quarter as much after 200 to 1,900 s of it, on the shared steps, which lack any traps or routes that this cycle's add. That deposit may then still be changing, by tenfold or more. What one reactant deposits otherwise is named at about that share, and etching is a net loss of the metal. Such rates assume an endless supply of gas. Self-limited growth needn't be saturated, since the cycle may clear the residues that stop a reactant by itself. A window is where growth is self-limited, the metal's share of the deposit is within 9 at.% of the film's, the precursor doesn't go on depositing with its residues, and no foreign solid is named. One is named only if it's favoured at the end of every dose (in unlimited growth, of the precursor's), among the elements and the incomplete set of compounds, nearly all binary, that were calculated. The face also has to hold over one atom a nm² of each of its foreign elements, even if only in whole ligands, so a solid may be favoured within a window too. Of several, the one that gains most for each of its atoms is named, though another may be more stable. Wherever growth passed those tests as self-limited, up to five cycles were also run with the precursor's dose 100 times as long, and likewise with that of any co-reactant with Al or Zn. The precursor's part of a deposit is its metal, and that co-reactant's is all the rest. Unless that part was then under 4.5 atoms a nm², or under 7.5 times the usual growth, whole runs followed with the dose 10 and 100 times as long, and one that swings gives its mean. A rise from one length to the next is steep if each usual dose's length adds over 0.15 atoms a nm², and over a quarter of the usual growth. Growth doesn't count as self-limited where that part passes 45 atoms a nm² (80 for the precursor on a metal, with a co-reactant of Si or B, or with one of Al or Zn where the precursor alone deposits under 0.15) with or after a steep rise, even if it then levels off. Where the hundredfold dose gave under 45, but over 13.5 and over 22.5 times the usual growth, a dose 1,000 times as long was run too, which counts only if its own rise is steep. All those runs start from the clean face, which a longer dose can poison sooner, so a rise can be missed. The amounts are given up to 400 °C, and not for the further runs. All four functionals put every checked deposition from a halide, a carbonyl or RuO4 too far uphill, by about half of its enthalpy's mean size, so a lack of growth, or etching, may be false even where they agree.", "doubt": "The precursor's carbon has no sink in the model's main runs, so any that stays shuts the face, and limits the growth by assumption. A lack of deposition by the precursor alone, or a window's upper end, is therefore no sign that it's stable. In the other limit, if its carbon can also become graphite with no barrier, which may be too easy, the precursor alone first goes on depositing at 400 °C in rev-vdW-DF2. Only bare C atoms and chains become graphite, so any other fragments can jam the face, and delay that by over 100 K.", "rev-vdW-DF2": {"outcomes": {"50 to 625 °C": "no growth of Rh, with solid C favoured", "650 °C": "self-limited growth, with solid C favoured"}, "°C": [100, 150, 200, 250, 300, 350, 400], "Rh in a cycle": [0.017, 0, 0, 0, 0, 0, 0], "Rh from the precursor alone, with no sink for its carbon": [0.02, 0, 0, 0, 0, 0, 0], "Rh from the precursor alone, if its residues can form solids, and its carbon graphite, with no barrier": [0.02, 0, 0, 0, 0, 0.008, 0.45], "still_changing_in_the_last_cycle": "125 °C", "earlier_cycles_that_did_grow_where_the_last_doesn't,_if_ten_or_more": {"150 °C": 12}, "C left in broken ligands by its first dose": [4.9, 9.7, 20, 20, 20, 20, 20], "at_400_°C_where_the_cycles_give_no_growth": {"left_on_each_nm2": {"CCHCHC*": 4.4}}}, "r²SCAN+rVV10": {"outcomes": {"50 to 650 °C": "no growth of Rh, with solid C favoured"}, "°C": [100, 150, 200, 250, 300, 350, 400], "Rh in a cycle": [0, 0, 0, 0, 0, 0, 0], "Rh from the precursor alone, with no sink for its carbon": [0, 0.028, 0, 0, 0, 0, 0], "Rh from the precursor alone, if its residues can form solids, and its carbon graphite, with no barrier": [0, 0.028, 0, 0, 0, 0, 0.37], "C left in broken ligands by its first dose": [4.1, 7.7, 10, 20, 20, 20, 20], "at_400_°C_where_the_cycles_give_no_growth": {"left_on_each_nm2": {"CCHCHC*": 3.0, "CCHCHCHC*": 1.3}}}, "optB88-vdW": {"outcomes": {"50 to 600 °C": "no growth of Rh, with solid C favoured", "625 to 650 °C": "self-limited growth, with solid C favoured"}, "°C": [100, 150, 200, 250, 300, 350, 400], "Rh in a cycle": [0, 0, 0, 0, 0, 0, 0], "Rh from the precursor alone, with no sink for its carbon": [0.024, 0, 0, 0, 0, 0, 0], "Rh from the precursor alone, if its residues can form solids, and its carbon graphite, with no barrier": [0.024, 0, 0, 0, 0, 0.0084, 0.31], "still_changing_in_the_last_cycle": "75 °C", "earlier_cycles_that_did_grow_where_the_last_doesn't,_if_ten_or_more": {"100 °C": 23}, "C left in broken ligands by its first dose": [1.4, 14, 20, 20, 20, 20, 20], "at_400_°C_where_the_cycles_give_no_growth": {"left_on_each_nm2": {"CCHCHC*": 3.2, "CCHCHCHC*": 1.1}}}, "RPBE": {"outcomes": {"50 °C": "no growth of Rh", "75 to 650 °C": "no growth of Rh, with solid C favoured"}, "°C": [100, 150, 200, 250, 300, 350, 400], "Rh in a cycle": [0, 0, 0, 0, 0, 0, 0], "Rh from the precursor alone, with no sink for its carbon": [0.016, 0.0086, 0, 0, 0, 0, 0], "Rh from the precursor alone, if its residues can form solids, and its carbon graphite, with no barrier": [0.016, 0.0086, 0, 0, 0.029, 0.75, 3.8], "C left in broken ligands by its first dose": [1.0, 8.2, 11, 13, 13, 13, 13], "at_400_°C_where_the_cycles_give_no_growth": {"left_on_each_nm2": {"CCHCHC*": 3.6, "C*": 0.7, "C2*": 0.28}, "most_limiting_step": "RhCp(CO)2* → Rh(CO)2* + (Cp)*, in the dose and purge of RhCp(CO)2. Its barrier on the bare face is 0.63 eV. Made ten times faster both ways, it raises the growth a few cycles later from 0.00017 to 0.00049, the most of 19 tried that pile up no residue. Over the last 20 of 200 more cycles the mean growth is 0.00017 with that haste, and 6.7e-05 without."}}, "rev-vdW-DF2, if every adsorbate crowds every other": {"50 to 650 °C": "no growth of Rh, with solid C favoured"}}, "one_simulated_cycle": {"about": "Cycle 4 of rev-vdW-DF2's simulation at 650 °C, on each nm². Only the largest amounts are given.", "doses": [{"dose": "RhCp(CO)2", "gases_given_off_less_taken_up": {"C2H2(g)": 0.53, "CO(g)": 0.45, "RhCp(CO)2(g)": -0.22, "H2(g)": 0.057}, "left_after_its_purge": {"CCHCHC*": 3.5, "C2*": 1.2, "C*": 0.19}}, {"dose": "(CH3)3CNH2", "gases_given_off_less_taken_up": {"H2(g)": 1.6, "C2H2(g)": 0.74, "(CH3)3CNH2(g)": -0.48, "HCN(g)": 0.48}, "left_after_its_purge": {"CCHCHC*": 3.6, "C2*": 1.1, "C*": 0.23}}]}, "simulated_window_up_to_400_°C": {"rev-vdW-DF2": "none", "r²SCAN+rVV10": "none", "optB88-vdW": "none", "RPBE": "none", "agreement": "No functional has one.", "rev-vdW-DF2, if every adsorbate crowds every other": "none"}}